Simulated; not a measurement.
{"formula": "Ra2ZrSe4", "space_group": "I4/mmm", "property": "electric field gradients and quadrupole couplings", "method": {"name": "r²SCAN+rVV10", "program": "dft", "known_error": "In our tests on 74 crystals, 83 quadrupole couplings of various elements lay typically 10% from the measured ones, and within 25% four times in five, though small ones can be far off."}, "notes": ["The gradients are for atoms at rest. Vzz is the tensor's principal value of largest size. A coupling is the size of eQVzz/h, for the isotope's tabulated quadrupole moment Q (Stone, IAEA, INDC(NDS)-0833, 2021). A site's number counts its element's sites in the structure's order.", "We haven't compared a gradient at Ra with measurement, so the known error doesn't cover it.", "The values leave out spin–orbit coupling.", "The remaining notes are on the crystal's structure and ground state.", "Nearly all the compounds of Ra from which the hull is built are copies of like elements' compounds, so a missing competing phase is likelier than usual."], "caution": "The crystal's structure or ground state is in some doubt; see the notes after the results.", "values": {"sites": {"Ra": {"Vzz_1e21_V_per_m2": -6.93, "asymmetry": 0.0}, "Zr": {"Vzz_1e21_V_per_m2": -0.62, "asymmetry": 0.0, "Vzz_axis": "along c (towards a neighbouring Se)", "isotope": "91Zr", "quadrupole_coupling_size_MHz": 2.65, "highest_NQR_line_MHz": 0.794}, "Se1": {"Vzz_1e21_V_per_m2": -2.48, "asymmetry": 0.49}, "Se2": {"Vzz_1e21_V_per_m2": 0.39, "asymmetry": 0.0}}}, "structure": {"cell": {"a": 5.201, "c": 16.778}, "sites": [["Ra", "4e", 0, 0, 0.3582], ["Zr", "2a", 0, 0, 0], ["Se", "4c", 0, 0.5, 0], ["Se", "4e", 0, 0, 0.1622]], "relaxed_in": "r²SCAN+rVV10", "starting_structure": "a guess, made by putting other elements into another crystal's structure, with its cell estimated from like compounds, by learned potentials and a fit to DFT's volumes"}, "ground_state": {"method": "r²SCAN+rVV10", "program": "dft", "energy_above_hull_meV_per_atom": 0, "magnetic_order": "none"}, "notes_on_the_results": {"notes": ["The remaining notes are on the crystal's structure and ground state.", "At its size, the gap in r²SCAN+rVV10 is typically 20 to 40% too narrow, by our tests, and can be under half the real one."]}, "run_times": {"this_property": ["r²SCAN+rVV10 single point with electric field gradients (7 atoms, 147 k-points): 24 s on 4 vCPUs (Intel Xeon)."]}}